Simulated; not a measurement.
{"formula": "Zn2SnSiP4", "space_group": "I-4", "property": "band gap", "method": {"name": "HSE06, without phonons or spin–orbit coupling, but for the values that name the coupling", "program": "dft", "known_error": "In our tests on 150 semiconductors to which it gave 1 to 4 eV, HSE06 missed the measured gap by 0.3 eV on average, and was up to about 1 eV too narrow in ionic ones."}, "notes": ["The change that spin–orbit coupling makes to the gap is from HSE06 made self-consistent with it.", "Coordinates of k are in the reciprocal axes of the conventional cell."], "structure": {"cell": {"a": 5.512, "c": 10.902}, "sites": [["Zn", "2a", 0, 0, 0], ["Zn", "2c", 0, 0.5, 0.25], ["Sn", "2b", 0, 0, 0.5], ["Si", "2d", 0, 0.5, 0.75], ["P", "8g", 0.2284, 0.2482, 0.8667]], "relaxed_in": "r²SCAN", "starting_structure": "a calculated one from the Open Quantum Materials Database"}, "values": {"band_gap_eV": 1.94, "gap_type": "indirect", "valence_top_at": "Γ", "conduction_bottom_at": "zone-boundary point k = (0, 0, 1)", "least_direct_gap_eV": 2.17, "least_direct_gap_at": "Γ", "band_gap_with_spin_orbit_eV": 1.92, "least_direct_gap_with_spin_orbit_eV": 2.14}, "ground_state": {"method": "r²SCAN", "program": "dft", "energy_above_hull_meV_per_atom": 9, "band_gap_eV": 1.47, "band_gap_with_spin_orbit_eV": 1.44, "magnetic_order": "none"}, "run_times": {"this_property": ["HSE06 single point with band energies, 2 runs (8 atoms): 10 s (3×3×3 k-mesh, bands at 1 k-point) and 55 s (5×5×5 k-mesh, bands at 6 k-points) on 16 vCPUs (AMD EPYC).", "HSE06+SOC single point with band energies (8 atoms, 3×3×3 k-mesh, bands at 1 k-point): 56 s on 16 vCPUs (AMD EPYC).", "Together these used 32 vCPU-minutes."]}}